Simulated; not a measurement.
{"formula": "MgAg", "space_group": "Pm-3m", "property": "barrier to an atom's migration", "of": {"atom": "Ag", "mechanism": "interstitial", "path": "the easiest"}, "method": {"name": "r²SCAN in a supercell, on paths from nudged elastic bands in the learned potential PET-MAD", "program": "The DFT code, with UPET 0.3.1 and ASE 3.30 for the paths", "known_error": "For self-interstitials in our tests, plain r²SCAN was within 0.06 eV of the measured barrier in four pure metals, and 0.8 eV above it in platinum."}, "notes": ["The barrier is the least energy, above the lowest form of one isolated interstitial, at which the hops that were found join into an endless path. The energy to make the interstitial, its binding to other defects, and zero-point motion are left out.", "The supercell has 54 atoms and repeats every 9.9 Å, with the crystal's lattice held. The interstitial is neutral, since the crystal is a metal.", "The potential's own figures, the hops' lengths, the neighbours at the saddle and the size corrections come from structures that the learned potential PET-MAD relaxed and DFT didn't. The potential was trained on r²SCAN.", "Each energy has its own size correction, for the strain between the defect and its periodic copies, which the potential finds in a cell of 216 atoms.", "The search follows a limited number of forms and hops, and can miss a lower path.", "Fixed settings of the search for hops, unless a run says otherwise: BFGS relaxes the defect's forms to 0.015 eV/Å or for 150 steps, whichever comes first. Each hop is first relaxed halfway along, in up to 5 of the roomiest ways past the atoms in between. Only hops that may bear on a barrier, and a few more, get a band, by one of those ways. Another way gets one only if its middle lies below that band's top, so a lower way can be missed. A band starts with 5 to 9 images between its ends, and has springs of 1 eV/Å² and the improved tangent. FIRE moves it to 0.3 eV/Å or for 25 steps, and then, with its top image climbing and looser limits for the others, to 0.04 eV/Å or for 80 steps. A band that passes a resting place is split there. A top image that hasn't settled is then moved on its own, by BFGS. A hop is given up if its ends relax to other places, if over 0.12 eV/Å is left on its top image, or if an atom jumps over 2.2 Å between images. In a larger cell BFGS relaxes each form and saddle to 0.01 eV/Å or for 110 steps, with a saddle kept from moving along its unstable mode, or along its band if none is found. It counts as lost there if its fastest atom's distance to one of its 4 nearest neighbours changes by over 0.3 Å. Any band still running 120 minutes into the search is stopped, and so is any relaxation at 180 minutes.", "Fixed settings of the denser bands in PET-MAD: up to 12 hops that still have no saddle, and may decide the easiest path or the barrier that was asked for, get such bands from two starts, and keep the lower. Those have 7 to 35 images between their ends, whatever number the run has set, and springs of 5 eV/Å². FIRE moves them whole for up to 250 steps, and only then do their top images climb, by BFGS. They are given up 220 minutes into the search, and in this potential the search's other two limits on time are 180 minutes longer than usual.", "Fixed settings of DFT's correction of a hop: it takes up to 10 quasi-Newton steps, which start from the potential's force constants and move no atom over 0.2 Å. They end once the next is predicted to change the energy by under 0.02 eV, or 0.06 after the last that is allowed, and that change is added. A saddle whose first forces reach 0.15 eV/Å (rms) is also tested by a step off it, if any step is left."], "caution": "Some of these results are doubtful; see the notes after them.", "structure": {"cell": {"a": 3.304}, "sites": [["Mg", "1a", 0, 0, 0], ["Ag", "1b", 0.5, 0.5, 0.5]], "relaxed_in": "r²SCAN", "starting_structure": "a measured one from the Crystallography Open Database"}, "values": {"barrier_eV": 0.09, "path_crosses_the_crystal": "in all three directions", "hops_calculated_in_DFT": [{"between": "form A and form B", "atoms_move_by_Å": [1.24, 0.98], "saddle_above_the_lowest_form_eV": 0.09}], "energy_above_the_lowest_form_eV": {"form A": 0.0, "form B": 0.08}, "neighbours_of_the_atom_that_moves_farthest": {"at_the_limiting_saddle": "4 Mg at 2.49 to 2.89 Å and 3 Ag at 2.51 to 2.89 Å", "nearest_other_atom_there": "Mg at 2.93 Å", "nearest_Mg_there_had_they_not_moved": "2.10 to 2.94 Å"}, "size_correction_in_the_barrier_eV": 0.03, "by_the_learned_potential_alone": {"barrier_eV": 0.11, "energies_along_the_limiting_hop_without_size_correction_eV": [0.0, 0.02, 0.05, 0.07, 0.08, 0.08, 0.06], "limiting_hop_bows_by_Å": 0.0}}, "ground_state": {"method": "r²SCAN", "program": "dft", "energy_above_hull_meV_per_atom": 0, "magnetic_order": "none"}, "notes_on_the_results": {"notes": ["As the potential relaxes it, without DFT, the interstitial can rest in several forms. Form A is a pair of Ag atoms 2.49 Å apart, in place of one on a site of Ag. Form B, which is 0.10 eV higher, is at (0.00, 0.28, 0.28), with 3 Mg at 2.36 to 2.67 Å and 2 Ag at 2.54 to 2.58 Å (1 atom of Mg has moved 1.1 Å).", "For the lowest interstitial, the limiting saddle and the other form, DFT's energy is that of a structure which the potential relaxed and DFT didn't, since DFT's forces on it were already small.", "On the potential's interstitial and saddle, r²SCAN found forces of 0.03 eV/Å (rms), for which the change from relaxing, under 0.02 eV, was only estimated.", "Of 8 candidate hops, the potential has a finished band for 4. The search dropped 3 of the 8 beforehand, for lying over about 5 eV halfway or for sliding to another resting place. Those with no finished band include one from form B to form B, of 1.86 Å, whose roughly relaxed middle lies at 0.52 eV.", "In the supercell the potential has 0.08 eV for the saddle that limits its own easiest path, and on the same structures, with no atom moved, a second potential, PET-OMat, has 0.05 eV."]}, "run_times": {"this_property": ["The learned potential PET-MAD, relaxations and nudged elastic bands for an interstitial's hops, then single points of the smaller cell in PET-OMat (55 atoms, at least 4 paths, minima and saddles relaxed again with 217 atoms): 4.9 min on 16 vCPUs (AMD EPYC).", "The learned potential PET-MAD, finite-difference Hessian to precondition DFT's steps, 3 runs (55 atoms): 30 to 35 s each on 4 vCPUs (Intel Xeon), summing to 97 s.", "r²SCAN single point, 3 runs (55 atoms, 54 k-points): 72 s to 2.0 min each on 16 vCPUs (AMD EPYC), summing to 5.1 min.", "Together these used 2.8 vCPU-hours."]}}